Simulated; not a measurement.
{"formula": "Sr2MnZrSe5", "space_group": "Cmc2_1", "property": "effective masses", "method": {"name": "r²SCAN+rVV10 without spin–orbit coupling or phonons, as the bare bands' conductivity masses, averaged over each edge's carriers at 300 K", "program": "The DFT code and BoltzTraP2 26.3.1", "known_error": "We have no test on magnets, whose masses depend strongly on the functional."}, "notes": ["A carrier's mass is the harmonic mean over directions.", "The distance to the next band is the least at one k-point, among the states within 0.1 eV of the edge.", "The masses are averaged over magnetic domains.", "The moments are held in their order, which a real crystal may have lost at 300 K. Another order, even of nearly the same energy, can halve or double a heavy mass.", "The remaining notes are on the crystal's structure and ground state.", "Without a U, the gap in r²SCAN+rVV10 of a compound with moments on an open d shell can be several times too narrow.", "r²SCAN+rVV10 can choose the wrong magnetic order, or give one to a crystal that really has none."], "structure": {"cell": {"a": 4.069, "b": 17.805, "c": 12.866}, "sites": [["Sr", "4a", 0, 0.1062, 0], ["Sr", "4a", 0, 0.1257, 0.365], ["Mn", "4a", 0, 0.4404, 0.2364], ["Zr", "4a", 0, 0.2098, 0.6571], ["Se", "4a", 0, 0.0594, 0.6255], ["Se", "4a", 0, 0.2826, 0.0155], ["Se", "4a", 0, 0.3028, 0.3023], ["Se", "4a", 0, 0.3575, 0.6768], ["Se", "4a", 0, 0.5017, 0.4056]], "relaxed_in": "r²SCAN+rVV10", "starting_structure": "a calculated one from the Alexandria database"}, "values": {"electron_mass_mₑ": 0.57, "electron_masses_by_direction_mₑ": {"along a": 0.23, "along c": 1.3, "along b": 9.9}, "electron_density_of_states_mass_mₑ": 1.1, "effective_density_of_conduction_states_at_300_K_per_cm3": 2.9e+19, "distance_to_the_next_conduction_band_of_its_spin_eV": 0.14, "hole_mass_mₑ": 2.0, "hole_masses_by_direction_mₑ": {"along c": 1.1, "along b": 2.1, "along a": 8.7}, "hole_density_of_states_mass_mₑ": 2.3, "effective_density_of_valence_states_at_300_K_per_cm3": 8.7e+19, "distance_to_the_next_valence_band_of_its_spin_eV": 0.04}, "ground_state": {"method": "r²SCAN+rVV10", "program": "dft", "energy_above_hull_meV_per_atom": 22, "magnetic_order": "antiferromagnetic"}, "notes_on_the_results": {"notes": ["The magnetic cell is twice as large as the crystal's primitive cell. That folds the bands, so the next band can be the same one, brought from another wavevector."]}, "run_times": {"this_property": ["r²SCAN+rVV10 single point with band energies, 9 runs (36 atoms, 48 k-points, spin-polarised): from 88 s (bands at 1 k-point) to 14 min (bands at 256 k-points) on 16 vCPUs (AMD EPYC), summing to 76 min.", "BoltzTraP2, band interpolation and Boltzmann transport (36 atoms, 16 bands, 670 irreducible k-points): 14 s on 4 vCPUs (Intel Xeon).", "Together these used 20 vCPU-hours."]}}